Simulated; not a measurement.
{"formula": "Y5PtIn4", "space_group": "P4/mmm", "property": "plasma frequency and Fermi velocity", "method": {"name": "r²SCAN", "program": "The DFT code and BoltzTraP2 26.3.1", "known_error": "In our tests on 28 metals, its plasma frequencies missed the measured ones by 13% in the median and were mostly too high, most of all in the magnets Fe and FeSn, at 1.7 and 2.6 times the measured."}, "notes": ["BoltzTraP2 interpolated the bands from 570 irreducible k-points. The sums over the Fermi surface are at 300 K, without spin–orbit coupling. The plasma frequency is Drude's, unscreened. All electrons are taken to have one mean free path λ, which isn't calculated. Correlations that make electrons heavier are left out.", "These are the figures of the magnetic order that is given, and can change much with that order."], "caution": "The crystal's structure or ground state is in some doubt; see the notes after the results.", "structure": {"cell": {"a": 3.511, "c": 20.637}, "sites": [["Y", "1a", 0, 0, 0], ["Y", "2g", 0, 0, 0.2086], ["Y", "2g", 0, 0, 0.4181], ["Pt", "1d", 0.5, 0.5, 0.5], ["In", "2h", 0.5, 0.5, 0.1042], ["In", "2h", 0.5, 0.5, 0.3116]], "relaxed_in": "r²SCAN", "starting_structure": "a calculated one from the Alexandria database"}, "values": {"plasma_frequency_eV": 3.83, "rms_fermi_velocity_1e5_m_per_s": 5.15, "resistivity_times_mean_free_path_1e-16_ohm_m2": 18.8, "lowest_plasma_frequency_eV": 3.04, "highest_plasma_frequency_eV": 4.17, "resistivity_times_mean_free_path_along_best_axis_1e-16_ohm_m2": 16.3, "resistivity_times_mean_free_path_along_worst_axis_1e-16_ohm_m2": 27.1, "spin_polarisation_of_current_percent": -1}, "ground_state": {"method": "r²SCAN", "program": "dft", "energy_above_hull_meV_per_atom": 48, "magnetic_order": "ferrimagnetic", "kind_of_order_is_decided_in_this_method": false}, "notes_on_the_results": {"notes": ["The plasma frequency is 4.17 eV in the ab plane and 3.04 along c, with a root mean square of 3.83.", "The resistivity times λ is 16.3 × 10⁻¹⁶ Ω m² in the ab plane and 27.1 along c, with a harmonic mean of 18.8.", "The mean plasma frequency is 2.70 eV for the majority spin and 2.71 eV for the minority spin, which add in squares. In these sums the two spins have 0.27 and 0.27 states per eV and atom, with root-mean-square velocities of 5.15 and 5.14 × 10⁵ m/s. With one relaxation time, the current's spin polarisation is 1%, in favour of the minority spin.", "The remaining notes are on the crystal's structure and ground state.", "The magnetic order is undecided, since the lowest states are too close to rank with confidence. DFT often gives a metal weak moments that the real one lacks, so this one's may not be real."]}, "run_times": {"this_property": ["r²SCAN single point with band energies, 7 runs (10 atoms, 392 k-points, spin-polarised): from 26 s (bands at 56 k-points) to 1.9 min (bands at 570 k-points) on 16 vCPUs, summing to 4.7 min.", "BoltzTraP2, band interpolation and Boltzmann transport, 4 runs (10 atoms): from 8 s (16 bands, 56 irreducible k-points) to 12 s (20 bands, 220 irreducible k-points) on 4 vCPUs (AMD EPYC), summing to 42 s.", "Together these used 78 vCPU-minutes."]}}